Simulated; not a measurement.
{"formula": "Pd3Ag4Bi", "space_group": "I4/mmm", "property": "orbital make-up of the electronic states", "method": {"name": "r²SCAN, with Löwdin's projections of the states", "program": "our DFT code", "known_error": "In our tests on 61 crystals, our DFT code and VASP agreed within 0.05 eV on a centre and 1 point on a share nine times in ten, but another choice of orbitals often changes a share by 10 to 60% of itself, and typically moves a centre by 0.1 eV, or by 0.3 for an early metal's d and 0.7 for a metal's p."}, "notes": ["Our DFT code projects the states on free atoms' orbitals, made orthogonal by Löwdin's method, and our own script averages over energy, so counts and shares are approximate.", "A shell's centre is the mean energy of the middle 80% of its filled states, over all its element's atoms, and its marks are the means around their 10% and 90% points. Its count includes its share of the bonds, so a formally empty shell has one too.", "Energies are from the Fermi level, and states are counted down to −12 eV, or −17 for Bi 6s and Bi 6p. A shell may have gaps between its marks, so its centre is a mean and needn't be a level. Weight in a distant band can pull a mark far out, and the centre too.", "Densities of states are of both spins, and are converged to about 5%, except beside narrow peaks and in dips. Those at the Fermi level are averaged over about 0.1 eV, so beside a steep edge they take in its tail.", "The rest of the states lies in shells that aren't named, such as most elements' outer s, or in no orbital, as between the atoms. Most metals' empty p shells aren't projected on, so their neighbours' counts and shares take in part of that weight.", "These states are calculated without spin–orbit coupling, which would split Bi 6p."], "values": {"filled_shells": {"Pd 4d": {"electrons_per_atom": 9.5, "centre_eV": -2.25, "lower_mark_eV": -4.5, "upper_mark_eV": -0.9}, "Ag 4d": {"electrons_per_atom": 9.8, "centre_eV": -4.61, "lower_mark_eV": -5.7, "upper_mark_eV": -2.8}, "Bi 6s": {"electrons_per_atom": 1.8, "centre_eV": -11.11, "lower_mark_eV": -12.3, "upper_mark_eV": -3.0}, "Bi 6p": {"electrons_per_atom": 3.4, "centre_eV": -3.71, "lower_mark_eV": -6.1, "upper_mark_eV": -0.5}}, "states_at_the_fermi_level_per_eV_per_atom": 0.35, "mean_states_per_eV_per_atom_in_ranges_from_the_fermi_level": {"−1.5 to 0 eV": 0.92, "−0.3 to 0 eV": 0.4, "0 to 0.3 eV": 0.36, "0 to 1.5 eV": 0.31}, "shares_at_the_fermi_level_percent": {"Pd 4d": 36, "Bi 6p": 22, "Ag 4d": 8, "Bi 6s": 2, "the rest": 32}, "states_at_the_fermi_level_per_eV_per_atom_of_its_element": {"Pd 4d": 0.34, "Ag 4d": 0.057, "Bi 6s": 0.054, "Bi 6p": 0.61}}, "structure": {"cell": {"a": 4.084, "c": 16.879}, "sites": [["Pd", "2a", 0, 0, 0], ["Pd", "4e", 0, 0, 0.2499], ["Ag", "8g", 0, 0.5, 0.1355], ["Bi", "2b", 0, 0, 0.5]], "relaxed_in": "r²SCAN", "starting_structure": "a calculated one from the Alexandria database"}, "ground_state": {"method": "r²SCAN", "program": "our DFT code", "energy_above_hull_meV_per_atom": 91, "magnetic_order": "none"}, "notes_on_the_results": {"notes": ["Within 1.5 eV of the Fermi level the density of states, per eV and atom and averaged over about 0.1 eV, is highest (1.72) at −1.10 eV. Within 1.5 eV of the Fermi level it is lowest (0.24) at the upper end of that range."]}, "run_times": {"this_property": ["Our DFT code, r²SCAN single point with density of states (8 atoms, 9×9×9 k-mesh, 17×17×17 k-mesh for the density of states): 25 s on 16 vCPUs (AMD EPYC)."]}}